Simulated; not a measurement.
{"formula": "ZrRu", "space_group": "Pm-3m", "property": "relaxed structure and ground state", "method": {"name": "rev-vdW-DF2", "program": "VASP 6.6.1", "in_general": "The crystal is relaxed with density functional theory in VASP, a plane-wave PAW code, using rev-vdW-DF2, a nonlocal van der Waals functional, with spin. DFT starts from a learned potential's guess (PET-MAD or PET-OMat) where that lies near the starting structure, and from the starting structure too where the guess goes far. A few collinear magnetic orders are tried wherever a moment survives, and the relaxation keeps the starting symmetry unless such an order lowers it. All this is at 0 K, for perfectly ordered crystals, without zero-point energy, spin–orbit coupling or a Hubbard U. VASP gives the energies, forces and stresses, and our own optimiser moves the atoms and the cell, with the stress corrected for the finite cutoff."}, "values": {"volume_Å3_per_atom": 17.19, "density_g_per_cm3": 9.29, "formation_energy_eV_per_atom": -0.665, "band_gap_eV": 0.0, "magnetic_order": "none"}, "structure": {"cell": {"a": 3.252}, "sites": [["Zr", "1a", 0, 0, 0], ["Ru", "1b", 0.5, 0.5, 0.5]], "relaxed_in": "rev-vdW-DF2", "starting_structure": "a measured one from the Crystallography Open Database", "before_relaxation": {"space_group": "Pm-3m", "cell": {"a": 3.25}, "sites": [["Zr", "1a", 0, 0, 0], ["Ru", "1b", 0.5, 0.5, 0.5]]}}, "measured": ["Measured at an unlisted temperature: a = 3.250 Å (Zeitschrift für Metallkunde 54, 455, 1963; COD 1539013). The relaxed volume is 0.2% larger."], "notes_on_the_results": {"notes": ["Relaxed ZrRu: space group Pm-3m, 2 atoms in the primitive cell, 17.19 Å³ per atom, 9.29 g/cm³", "Neighbours: Zr has 8 Ru at 2.82 Å and 6 Zr at 3.25 Å. Ru has 8 Zr at 2.82 Å and 6 Ru at 3.25 Å.", "Formation energy: −0.665 eV per atom, from hcp Zr (space group P6_3/mmc) and hcp Ru (space group P6_3/mmc).", "Magnetism: no moments. No lower state came from starting with parallel spins.", "Band gap (rev-vdW-DF2): none, so it is a metal. Its electrons could fill whole bands, but these overlap the next by at least 1.55 eV. The density of states at the Fermi level, averaged over about 0.1 eV, is 0.28 per eV per atom."]}, "run_times": {"this_calculation": ["VASP, rev-vdW-DF2 single point, 3 runs (2 atoms, light settings): from 12 s (1,024 k-points) to 26 s (1,024 k-points, spin-polarised) on 16 vCPUs, summing to 56 s.", "The learned potential PET-OMat, finite-difference Hessian to precondition DFT's relaxation, 2 runs (2 atoms): 7 to 8 s each on 4 vCPUs (AMD EPYC).", "VASP, rev-vdW-DF2 relaxation, 2 runs (2 atoms, 3 steps): 35 s (1,372 k-points) and 55 s (3,456 k-points) on 16 vCPUs (AMD EPYC).", "VASP, rev-vdW-DF2 single point with band energies (2 atoms, 1,372 k-points, bands at 140 k-points): 24 s on 16 vCPUs (AMD EPYC).", "Together these used 46 vCPU-minutes."]}}